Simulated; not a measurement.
{"step": "SiHCl3* → SiCl3* + H*", "face": "Co(0001)", "about": "Part of a network of reactions for the thermal atomic layer deposition of Co on itself. The slab was cut from the crystal at rev-vdW-DF2's lattice (a = 2.478, c = 4.003 Å), and is 6.0 Å thick, with its lowest 50% of atoms held. It's a magnet in rev-vdW-DF2, with up to 1.7 μB on an atom, and the learned potentials that proposed its structures take no spin. In rev-vdW-DF2's tests of this slab with Cl, CO and an adatom, a finer k-mesh than the energies' moved an energy of adsorption by up to 0.02 eV (1.2%), a wider cell (where the site was the same) by 0.01 eV (0.7%), and more held layers by 0.02 eV (0.9%), where the percentages are of those energies' mean size. r²SCAN+rVV10 makes the clean slab a stronger magnet than rev-vdW-DF2 does (1.80 μB an atom against 1.67), and can stand apart on it: counted from CH₄ and H₂, it puts a C atom 0.67 eV higher, against at most 0.13 on the pure metals without spin.", "method": "Plane-wave PAW DFT in our DFT code. rev-vdW-DF2 made the structures and vibrations, from starts that learned potentials proposed, and r²SCAN+rVV10, optB88-vdW and RPBE are single points on those structures. optB88-vdW is close kin to rev-vdW-DF2, so their agreement shows little, and RPBE has no dispersion, so it binds large fragments too weakly. A star marks what is adsorbed. Each fragment is alone in its cell on a clean face, where a film that grows is crowded and rough. Energies are electronic, with no zero-point energy unless they say so. The slab is Co64, with its lowest 32 atoms held, in a cell of 0.85 nm² by 25 Å, with a dipole correction. Its k-mesh is 2×2 shifted for structures and 3×3 shifted for energies, which are extrapolated from a Gaussian smearing of 0.2 eV. Each energy had a search for lower electronic states. rev-vdW-DF2's also tested for a magnet, and the other methods have spin only where it found one. Wavenumbers are with the slab held still, so by the reduced mass the stretch of a bond to one of its atoms is too low, by up to about half where that atom is much the lighter. Reactants and products are each at their lowest found, and apart, from runs that aren't among those timed here. For a metal complex that any cycle doses, a whole silane, H2, O2, O3 and N2O, that is only among the forms in which it lands from the gas. Free molecules and solids were relaxed in rev-vdW-DF2 too, in cells and meshes of their own, and each method has one cutoff for them and the slab. Atoms count as bonded within 1.22 times the sum of their covalent radii plus 0.1 Å, and hollows of different stacking aren't told apart.", "search": "The learned potential PET-MAD began 36 scans and 80 guesses with the bonds half made, and refined the lowest. Another learned potential climbed from 32 copies of the lowest tops. DFT tried 4 of the lowest paths, and a lower one may exist. Moves between sites and conformers are taken to be faster than the step. One calculator jumped between all these structures, which is the likely cause of any warning on its trajectory's energy.", "known_errors": ["Against 15 barriers of small molecules on Ru, Rh, Ir and NiAl, derived from measurements (three are those of functionals that match molecular beams, one of them RPBE), the mean absolute error was 0.41 eV (46% of the mean size) in rev-vdW-DF2, 0.50 (55%) in r²SCAN+rVV10, 0.35 (39%) in optB88-vdW and 0.16 (18%) in RPBE. On average rev-vdW-DF2 put the 7 from the gas 0.56 eV (77%) too low, the 5 splittings on the surface 0.29 eV (31%) too low and the 3 recombinations 0.28 eV (22%) too high. In rev-vdW-DF2, 29 differences between them of over 0.2 eV (0.87 on average) were 58% off, and 86% had the right sign. So rev-vdW-DF2 missed our pass mark (0.2 eV and 25%, with differences under 50% off and 85% right in sign). RPBE met it. Trends between faces are barely tested. No measured case had a halogen, a precursor or a large ligand, or was on Mo or a silicide.", "A random 162 steps were searched again on PET-MAD alone, about three times as hard and from another seed. In rev-vdW-DF2 its top was over 0.1 eV lower (about 14% of a typical barrier) in 24, and that much higher in 11. Only 10 of the lower ones were converged saddles that lead to the products, and those were at most 0.5 eV lower.", "As a test of the program alone, VASP made r²SCAN+rVV10 single points on the same structures for 1099 steps of smaller fragments without spin. Its barriers differed from our DFT code's by a mean 0.004 eV (0.6% of their mean size), and by at most 0.03."], "outcome": "On the lowest proposed path DFT couldn't converge this step's saddle, so the barrier is only an estimate, which may be too high or too low. The top is no stationary point: DFT relaxed it with its reacting coordinates held where PET-MAD's path was highest, and with springs on any other bond within the adsorbate that was about to part. Its distances from the slab were held too, as a first relaxation slid away from that point or was otherwise unsound. ", "reaction_energy_eV": {"rev-vdW-DF2": -1.55, "r²SCAN+rVV10": -1.61, "optB88-vdW": -1.35, "RPBE": -1.01, "range": "0.60 eV, 43% of their mean size (0.26 eV without RPBE)", "signs": "agree"}, "in_rev-vdW-DF2": {"apart": {"SiHCl3*": "no bond to the slab", "SiCl3*": "Cl to 1 Co (×2); Si to 3 Co", "H*": "H to 3 Co"}, "at_the_top": {"bonds_to_the_slab_Å": {"Cl1–Co(s)": [2.28], "Cl5–Co(s)": [2.31]}, "own_bonds_Å": {"Cl1–Si2": 2.07, "Si2–H3": 1.47, "Si2–Cl4": 2.04, "Si2–Cl5": 2.07}, "bader_charge_e": -0.09, "bader_charges_e": {"Cl1": -0.74, "Si2": 2.74, "H3": -0.62, "Cl4": -0.74, "Cl5": -0.74}, "work_function_eV": {"clean": 5.21, "with_it": 4.01}, "d_band_centre_of_the_bonded_atoms_when_clean_eV": -1.39, "moment_of_the_cell_μB": {"clean": 106.89, "with_it": 106.36}, "largest_move_of_a_slab_atom_Å": 0.13, "wavenumbers_cm-1": "28 33 41 42 125 148 155 164 197 408 507 558 678 720 2276", "structure_Å": "Cl1 0.00 0.00 2.34; Si2 1.68 -0.84 3.22; H3 1.67 -0.43 4.63; Cl4 1.65 -2.87 3.11; Cl5 3.40 -0.05 2.37; Co(s) 0.48 -0.24 0.12; Co(s) 3.01 -0.24 0.10"}}, "notes": ["SiHCl3* is taken as it lands from the gas, with no full bond from its Si to the slab. A form with one may be much lower, and may be the one in which it lands on another face.", "Past the top further bonds part, to give 3 Cl* + H* + Si*, so the path doesn't end at the equation's products, and any backward rate follows only from detailed balance.", "In RPBE the reactant lies above the free molecule at this structure, so that method's rates here mean little."], "doubts": ["Some of these results are doubtful; see the notes after them."], "notes_on_the_results": {"doubts": ["On PET-MAD the molecule broke as it landed in 72 of 112 tries, so it probably also has a faster way to split than this one."]}, "run_times": ["a search for a fragment's poses with the learned potential PET-MAD (69 atoms): 746 s on 16 vCPUs (Intel Xeon).", "a search for a step's saddles with the learned potential PET-MAD (69 atoms): 3,605 s on 16 vCPUs (AMD EPYC).", "rev-vdW-DF2 search for a saddle and its ends in our DFT code, with the learned potential PET-MAD choosing the steps (69 atoms): 8,134 s on 16 vCPUs (AMD EPYC).", "rev-vdW-DF2 relaxation of a slab in our DFT code (64 atoms): 82 s on 16 vCPUs (Intel Xeon).", "rev-vdW-DF2 single point on a slab in our DFT code, with a search for lower electronic states, 3 runs (64 to 69 atoms): 125 to 431 s each on 16 vCPUs (AMD EPYC, Intel Xeon).", "r²SCAN+rVV10 single point on a slab in our DFT code, with a search for lower electronic states, 2 runs (64 to 69 atoms): 301 to 559 s each on 16 vCPUs (AMD EPYC, Intel Xeon).", "optB88-vdW single point on a slab in our DFT code, with a search for lower electronic states, 2 runs (64 to 69 atoms): 136 to 232 s each on 16 vCPUs (AMD EPYC).", "RPBE single point on a slab in our DFT code, with a search for lower electronic states, 2 runs (64 to 69 atoms): 103 to 500 s each on 16 vCPUs (AMD EPYC, Intel Xeon).", "searches for saddles and their ends with a learned potential, and not DFT (69 atoms): 10 s on one shared H100.", "rev-vdW-DF2 relaxation of a held top in our DFT code, with the learned potential PET-MAD choosing the steps (69 atoms): 206 s on 16 vCPUs (AMD EPYC).", "rev-vdW-DF2 force constants of an adsorbate by finite differences in our DFT code (69 atoms): 1,850 s on 16 vCPUs (Intel Xeon)."]}